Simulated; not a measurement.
{"step": "CHCHCHCHCCH* → CHCHCHCH* + CHC*", "face": "HfN(100)", "about": "Part of a network of reactions for the thermal atomic layer deposition of HfN on itself. The slab was cut from the crystal at rev-vdW-DF2's lattice (a = 4.529 Å), and is 6.9 Å thick, with its lowest 50% of atoms held and Hf and N outermost. In rev-vdW-DF2 it had the lowest surface energy of 6 endings with the film's own formula, of 6 low-index faces that aren't polar, each in its smallest cell. In rev-vdW-DF2's tests of this slab with Cl, CO and an adatom, a finer k-mesh than the energies' moved an energy of adsorption by up to 0.02 eV (1.1%), a wider cell (where the site was the same) by 0.01 eV (0.6%), and more held layers by 0.07 eV (3.0%), where the percentages are of those energies' mean size. Its low work function can bring the program's warning of density in the vacuum, but 7.5 Å more vacuum moved the energies of NH₃, NH₂ and Br by at most 0.001 eV (0.1% of their binding). Vibrations are taken on a rigid slab, so by the reduced mass the stretch of a bond to one of its N, other than H's, can be a quarter or more too low.", "method": "Plane-wave PAW DFT in our DFT code. rev-vdW-DF2 made the structures and vibrations, from starts that learned potentials proposed, and r²SCAN+rVV10, optB88-vdW and RPBE are single points on those structures. optB88-vdW is close kin to rev-vdW-DF2, so their agreement shows little, and RPBE has no dispersion, so it binds large fragments too weakly. A star marks what is adsorbed. Each fragment is alone in its cell on a clean face, where a film that grows is crowded and rough. Energies are electronic, with no zero-point energy unless they say so. The slab is Hf40N40, with its lowest 40 atoms held, in a cell of 1.03 nm² by 25 Å, with a dipole correction. Its k-mesh is 2×2 shifted for structures and 3×3 for energies, which are extrapolated from a Gaussian smearing of 0.2 eV. Each energy had a search for lower electronic states. rev-vdW-DF2's also tested for a magnet, and the other methods have spin only where it found one. Wavenumbers are with the slab held still, so by the reduced mass the stretch of a bond to one of its atoms is too low, by up to about half where that atom is much the lighter. Reactants and products are each at their lowest found, and apart, from runs that aren't among those timed here. Atoms count as bonded within 1.22 times the sum of their covalent radii plus 0.1 Å, and hollows of different stacking aren't told apart.", "search": "The learned potential PET-MAD began 18 scans and 40 guesses with the bonds half made, and refined the lowest, which it also tried at 24 other places. Another learned potential climbed from 32 copies of the lowest tops. DFT tried 2 of the lowest paths, and a lower one may exist. Moves between sites and conformers are taken to be faster than the step. One calculator jumped between all these structures, which is the likely cause of any warning on its trajectory's energy.", "known_errors": ["Against 15 barriers of small molecules on Ru, Rh, Ir and NiAl, derived from measurements (three are those of functionals that match molecular beams, one of them RPBE), the mean absolute error was 0.41 eV (46% of the mean size) in rev-vdW-DF2, 0.50 (55%) in r²SCAN+rVV10, 0.35 (39%) in optB88-vdW and 0.16 (18%) in RPBE. On average rev-vdW-DF2 put the 7 from the gas 0.56 eV (77%) too low, the 5 splittings on the surface 0.29 eV (31%) too low and the 3 recombinations 0.28 eV (22%) too high. In rev-vdW-DF2, 29 differences between them of over 0.2 eV (0.87 on average) were 58% off, and 86% had the right sign. So rev-vdW-DF2 missed our pass mark (0.2 eV and 25%, with differences under 50% off and 85% right in sign). RPBE met it. Trends between faces are barely tested. No measured case had a halogen, a precursor or a large ligand, or was on Mo or a silicide.", "A random 162 steps were searched again on PET-MAD alone, about three times as hard and from another seed. In rev-vdW-DF2 its top was over 0.1 eV lower (about 14% of a typical barrier) in 24, and that much higher in 11. Only 10 of the lower ones were converged saddles that lead to the products, and those were at most 0.5 eV lower.", "As a test of the program alone, VASP made r²SCAN+rVV10 single points on the same structures for 1099 steps of smaller fragments without spin. Its barriers differed from our DFT code's by a mean 0.004 eV (0.6% of their mean size), and by at most 0.03."], "outcome": "The top is a saddle that was converged on DFT's forces, with a negative curvature along its mode. DFT relaxations from its two sides gave the structures before and after it. Those could stop at 0.05 eV/Å, so either may be a shelf and no true minimum.", "top_above_the_reactants_eV": {"rev-vdW-DF2": 1.33, "r²SCAN+rVV10": 1.24, "optB88-vdW": 1.24, "RPBE": 1.2, "range": "0.13 eV, 10% of their mean size (0.09 eV without RPBE)"}, "reaction_energy_eV": {"rev-vdW-DF2": 0.65, "r²SCAN+rVV10": 0.41, "optB88-vdW": 0.53, "RPBE": 0.53, "range": "0.24 eV, 45% of their mean size (0.24 eV without RPBE)", "signs": "agree"}, "rates": {"about": "By transition-state theory, at kT/h over the highest in free energy of the top and the two sides, with no tunnelling, diffusion or count of equivalent paths. Where two fragments meet, a constant is per site, and is to be multiplied by both coverages. The adsorbate's atoms vibrate harmonically on a rigid slab, with imaginary modes and those under 50 cm⁻¹ raised to that, which understates the entropy of what is loosely bound.", "°C": [200, 300, 400], "forward": {"rev-vdW-DF2_zero_point_change_to_the_top_eV": -0.07, "rev-vdW-DF2_prefactor_over_the_top_at_300_°C_per_s": "7.2e+12", "log10_rate_constant_per_s": {"rev-vdW-DF2": [-0.6, 1.8, 3.5], "r²SCAN+rVV10": [0.4, 2.6, 4.2], "optB88-vdW": [0.4, 2.6, 4.2], "RPBE": [0.8, 3.0, 4.5], "range": [1.4, 1.2, 1.0], "range_without_RPBE": [1.0, 0.8, 0.7]}}, "backward": {"rev-vdW-DF2_zero_point_change_to_the_top_eV": -0.03, "rev-vdW-DF2_prefactor_over_the_top_at_300_°C_per_s": "6.2e+12", "log10_rate_constant_per_s": {"rev-vdW-DF2": [5.9, 7.1, 8.0], "r²SCAN+rVV10": [4.4, 5.9, 6.9], "optB88-vdW": [5.6, 6.8, 7.7], "RPBE": [6.0, 7.2, 8.0], "range": [1.6, 1.3, 1.1], "range_without_RPBE": [1.5, 1.2, 1.1]}}}, "in_rev-vdW-DF2": {"apart": {"CHCHCHCHCCH*": "C to 1 Hf (×5); C to 2 Hf", "CHCHCHCH*": "C to 2 Hf (×2); C to 1 Hf (×2)", "CHC*": "C to 2 Hf; C to 1 Hf"}, "along_the_path": {"before": {"eV_against_the_top_on_the_structures_mesh": -0.29, "parting_C3–C4_Å": 1.55, "bonded": "C to 1 Hf; C to 2 Hf (×3)"}, "top": {"eV_against_the_top_on_the_structures_mesh": 0.0, "parting_C3–C4_Å": 2.08, "bonded": "C to 1 Hf; C to 2 Hf (×3)"}, "after": {"eV_against_the_top_on_the_structures_mesh": -0.16, "parting_C3–C4_Å": 2.89, "bonded": "C to 1 Hf; C to 2 Hf (×3)"}}, "at_the_top": {"bonds_to_the_slab_Å": {"C1–Hf(s)": [2.27], "C3–Hf(s)": [2.18, 2.4], "C4–Hf(s)": [2.35, 2.49], "C10–Hf(s)": [2.28, 2.44]}, "own_bonds_Å": {"C1–C3": 1.31, "C4–C6": 1.42, "C6–C8": 1.4, "C8–C10": 1.42}, "bader_charge_e": -2.32, "bader_charges_e": {"C1": -0.48, "C3": -0.54, "C4": -0.49, "C6": -0.07, "C8": -0.07, "C10": -0.64}, "work_function_eV": {"clean": 2.87, "with_it": 3.56}, "d_band_centre_of_the_bonded_atoms_when_clean_eV": 1.44, "largest_move_of_a_slab_atom_Å": 0.63, "wavenumbers_cm-1": "205i 116 144 182 248 264 305 351 382 419 459 485 541 607 649 704 735 801 843 902 979 1058 1091 1188 1200 1397 1403 1540 2859 2862 2994 3022 3060", "structure_Å": "C1 0.00 0.00 2.47; H2 0.50 -0.33 3.38; C3 -0.40 1.16 2.02; C4 0.75 2.90 2.06; H5 1.64 2.32 2.37; C6 0.43 3.97 2.95; H7 1.13 4.25 3.75; C8 -0.85 4.55 2.92; H9 -1.09 5.29 3.70; C10 -1.82 4.04 2.03; H11 -2.87 4.28 2.31; Hf(s) -0.18 -0.45 0.25; Hf(s) -1.13 2.52 0.48; Hf(s) 1.81 3.44 0.04; Hf(s) -2.16 5.41 0.04"}}, "run_times": ["a search for a fragment's poses with the learned potential PET-MAD (91 atoms): 966 s on 16 vCPUs (Intel Xeon).", "a search for a step's saddles with the learned potential PET-MAD (91 atoms): 693 s on 16 vCPUs (Intel Xeon).", "rev-vdW-DF2 search for a saddle and its ends in our DFT code, with the learned potential PET-MAD choosing the steps (91 atoms): 1,924 s on 16 vCPUs (Intel Xeon).", "rev-vdW-DF2 relaxation of a slab in our DFT code (80 atoms): 41 s on 16 vCPUs (AMD EPYC).", "rev-vdW-DF2 single point on a slab in our DFT code, with a search for lower electronic states, 3 runs (80 to 91 atoms): 50 to 641 s each on 16 vCPUs (AMD EPYC, Intel Xeon).", "r²SCAN+rVV10 single point on a slab in our DFT code, with a search for lower electronic states, 2 runs (80 to 91 atoms): 185 to 223 s each on 16 vCPUs (AMD EPYC).", "optB88-vdW single point on a slab in our DFT code, with a search for lower electronic states, 2 runs (80 to 91 atoms): 67 to 68 s each on 16 vCPUs (AMD EPYC).", "RPBE single point on a slab in our DFT code, with a search for lower electronic states, 2 runs (80 to 91 atoms): 60 to 180 s each on 16 vCPUs (AMD EPYC, Intel Xeon).", "searches for saddles and their ends with a learned potential, and not DFT (91 atoms): 26 s on one shared H100.", "rev-vdW-DF2 force constants of an adsorbate by finite differences in our DFT code, 2 runs (91 atoms): 791 to 1,814 s each on 16 vCPUs (AMD EPYC, Intel Xeon)."]}